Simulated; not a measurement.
{"formula": "Ba2Mg(BO3)2", "space_group": "R-3m", "property": "electronic permittivity and Born charges", "method": {"name": "HSE06 perturbation theory, with the ions held, on the structure from r²SCAN", "program": "dft", "known_error": "In our tests of HSE06 on 19 crystals without moments, the electronic permittivity was typically 2% from the measured one, and at worst 35% too low."}, "notes": ["The indices and the reflectance, at normal incidence, hold well below the gap and above the vibrations, and the polarisability is by Clausius and Mossotti's relation. A single permittivity is a mean over directions, and the single index and the reflectance follow from the mean electronic permittivity. The principal indices are listed lowest first, and the birefringence is their spread.", "Tensors have x along a and y in the plane of a and b, and a Born tensor is that of the atom at its site's listed position, with a row for each direction of the field.", "The structure's stability wasn't tested in HSE06.", "The remaining notes are on the crystal's structure and ground state.", "The gap in r²SCAN is typically 20 to 30% too narrow, by our tests."], "values": {"electronic_permittivity": 3.18, "refractive_index": 1.78, "principal_refractive_indices": [1.708, 1.819, 1.819], "birefringence": 0.111, "reflectance_below_the_gap": 0.079, "electronic_polarisability_Å3_per_formula_unit": 13.8, "electronic_permittivity_tensor": [[3.31, 0, 0], [0, 3.31, 0], [0, 0, 2.92]], "born_charges_e": [{"site": "Ba", "mean": 2.77, "tensor": [[2.98, 0, 0], [0, 2.98, 0], [0, 0, 2.35]]}, {"site": "Mg", "mean": 2.27, "tensor": [[2.32, 0, 0], [0, 2.32, 0], [0, 0, 2.19]]}, {"site": "B", "mean": 1.93, "tensor": [[2.61, 0, 0], [0, 2.61, 0], [0, 0, 0.59]]}, {"site": "O", "mean": -1.95, "tensor": [[-2.39, 0.25, 0.05], [0.25, -2.1, -0.03], [-0.01, 0, -1.35]]}]}, "structure": {"cell": {"a": 5.352, "c": 16.565}, "sites": [["Ba", "6c", 0, 0, 0.2238], ["Mg", "3a", 0, 0, 0], ["B", "6c", 0, 0, 0.4101], ["O", "18h", 0.1495, 0.8505, 0.5908]], "relaxed_in": "r²SCAN", "starting_structure": "a measured one from the Crystallography Open Database"}, "ground_state": {"method": "r²SCAN", "program": "dft", "energy_above_hull_meV_per_atom": 0, "magnetic_order": "none"}, "run_times": {"this_property": ["HSE06 single point (11 atoms, 25 k-points): 13 s on 16 vCPUs (AMD EPYC).", "HSE06 DFPT permittivity and Born charges with their ground state (11 atoms, 25 k-points, 72-point k-mesh for the field's response in a reduced basis, 3×3×3 k-mesh for the exact exchange in that response): 7.8 min on 32 vCPUs (AMD EPYC).", "Together these used 4.2 vCPU-hours."]}}